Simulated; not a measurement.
{"formula": "Na2TlIrCl8", "space_group": "P2/m", "property": "refractive index and optical absorption", "method": {"name": "r²SCAN+rVV10 by independent particles, moved to HSE06's gap, without excitons, local fields, phonons or spin–orbit coupling", "program": "dft", "known_error": "In our tests on 54 crystals with direct gaps over 1.2 eV, it missed the refractive index measured below the gap by 3% on average, while Abbe numbers were about a quarter too high, and absorption near the edge was often only half the measured."}, "notes": ["If p, d or f levels of Tl and Ir form a band edge, spin–orbit coupling mixes them, which can brighten a weak or forbidden transition, though not one that parity forbids, and can shrink the spread between polarisations.", "The onsets share the error of HSE06's gap. We have no test on such crystals, and in our tests on nine compounds of Pd, Pt or Ir without moments, none an oxide, fluoride or chloride, HSE06 missed the measured gap by 0.3 eV on average, either way.", "In our tests on five halides of Tl or Pb, HSE06's gap with the coupling was 0.4 to 1.0 eV narrower than the measured one.", "Coordinates of k are in the reciprocal axes of the conventional cell."], "caution": "Some of these results are doubtful; see the notes after them.", "values": {"refractive_index_at_long_wavelengths": 2.06, "electronic_permittivity": 4.23, "refractive_index_at_589_nm": 2.31, "refractive_index_at_589_nm_by_polarisation": {"at 27° from c": 2.03, "at 30° from a": 2.16, "along b": 2.7}, "birefringence_at_long_wavelengths": 0.342, "birefringence_at_589_nm": 0.676, "abbe_number": null, "onset_of_direct_absorption_at_1_per_μm_eV": 1.97, "onset_above_band_gap_eV": 0.15, "onset_of_direct_absorption_at_10_per_μm_eV": 2.69, "direct_absorption_at_589_nm_per_μm": 3.4, "efficiency_of_an_ideal_solar_cell_0.5_μm_thick_by_direct_absorption_percent": 21.6}, "structure": {"cell": {"a": 5.949, "b": 7.748, "c": 6.281, "beta": 92.81}, "sites": [["Na", "2i", 0, 0.2639, 0], ["Tl", "1g", 0.5, 0, 0.5], ["Ir", "1h", 0.5, 0.5, 0.5], ["Cl", "2m", 0.2427, 0, 0.165], ["Cl", "2n", 0.273, 0.5, 0.1828], ["Cl", "4o", 0.2775, 0.2812, 0.6376]], "relaxed_in": "r²SCAN+rVV10", "starting_structure": "a calculated one from the Alexandria database"}, "ground_state": {"method": "r²SCAN+rVV10", "program": "dft", "energy_above_hull_meV_per_atom": 58, "magnetic_order": "none"}, "notes_on_the_results": {"notes": ["Every transition is moved up by 0.89 eV, which makes the least direct gap 1.86 eV, as in HSE06. The band gap in HSE06 is 1.81 eV, and without phonons nothing is absorbed between the two.", "The transition across r²SCAN+rVV10's least direct gap, at the zone-boundary point k = (0.5, 0.5, −0.5), is weak: its Kane energy 2|p|²/m is 0.06 eV, as a mean over polarisations. The first transition at that point whose mean Kane energy is 1 eV or more lies 0.84 eV higher.", "Some polarisation reaches 1 per μm at 1.88 eV, and at 2.02 eV all of them do, a spread of 0.13 eV. The first polarisation lies along b and the last at 28° from c, 90° apart. In between, the strongest absorption falls back to 1.3 per μm, at 1.96 eV.", "Up to 9 eV, the mean ε₂, smoothed by 0.1 eV, has 5 peaks, of which the lowest in energy and the most prominent are 0.83 at 2.3 eV, 4.7 at 3.0 eV, 3.9 at 5.2 eV and 4.3 at 7.2 eV.", "Light of 589 nm lies above the direct gap, so the index there is the real part of a complex one, which we haven't tested and which can change fast with the wavelength. The mean index rises by 0.1126 from 656 to 486 nm, for an Abbe number of 11.6, which doesn't count, since the crystal absorbs at or near those wavelengths.", "Sunlight (AM1.5G) offers 19.3 mA/cm² above the band gap of 1.81 eV, of which a film 500 nm thick on a mirror, with no reflection at its front, absorbs 15.5 by direct transitions. With only the radiative loss of a perfect absorber with that gap, a film's efficiency would be 21.6%.", "Spin–orbit coupling, which is left out, narrows the least direct gap by 0.06 eV, and may move the onsets by as much.", "The remaining notes are on the crystal's structure and ground state.", "In our tests on compounds of Rh, Ir, Pd, Pt or Au with oxygen or a halogen, so narrow a gap in r²SCAN+rVV10 was typically 45 to 65% narrower than HSE06's, which may itself be too wide."]}, "run_times": {"this_property": ["HSE06 single point with band energies (12 atoms, 60 k-points, bands at 8 k-points): 45 s on 16 vCPUs (Intel Xeon).", "r²SCAN+rVV10 single point with independent-particle optics (12 atoms, 108 k-points, 111 bands, k·p interpolation between the k-points): 2.2 min on 4 vCPUs (Intel Xeon).", "r²SCAN+rVV10 single point with independent-particle optics (12 atoms, 108 k-points, 1 k-point for the optics, 24 empty bands): 18 s on 16 vCPUs (Intel Xeon).", "Together these used 26 vCPU-minutes."]}}